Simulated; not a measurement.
{"formula": "BaWO4", "space_group": "P2_1/c", "property": "point defect", "of": {"defect": "interstitial O"}, "method": {"name": "r²SCAN supercell at one k-point, searched from several starting structures in PBEsol, corrected for its size, and set against HSE06's band edges", "program": "VASP 6.6.1, with our DFT code for the band edges and the permittivity, and pydefect 0.10.1 for the correction", "known_error": "This sort of defect wasn't checked systematically, but donors' levels deeper than 0.1 eV were 0.4 eV from measured ones on average, and anion vacancies' 0.6 eV; formation energies were 0.5 eV off for Schottky and Frenkel pairs, nearly all in halides, and a like calculation of neutral oxygen vacancies was 0.8 eV off."}, "notes": ["Charges from +2 to −2 were calculated, in a supercell of 96 atoms whose images lie 10.4 Å apart. There, at one mean-value k-point, away from Γ, VASP relaxed 18 defect structures with PBEsol, and then, with r²SCAN, the best at each charge that the defect held. A relaxation stops, often at its first step in the second functional, once it is predicted to gain under 4 meV more in the first or 8 meV in the second, and that gain is counted. One that runs out of steps may have up to 50 meV left. The size correction (after Kumagai and Oba) uses a static permittivity of 13.5 to 18.4 by axis.", "The band edges are HSE06's, by our DFT code, 5.1 eV apart. Aligned by the mean electrostatic potential, HSE06's valence-band top lies 0.71 eV below r²SCAN's, and its conduction-band bottom 0.41 eV above r²SCAN's, whose gap is 4.02 eV with the supercell's settings. These values leave out spin–orbit coupling, which narrows the ground state's gap by 0.06 eV. Unless it is said below, a deep level stays put while those edges move, so its depth changes by that edge's shift.", "Each charge's spin was chosen at a k-point that splits degenerate levels, and in PBEsol unless another came close there, so a higher one may be the true one. Only its likeliest places were calculated, so a lower one may have been missed. Only the nearest neighbours are listed, so longer bonds may be left out.", "The remaining notes are on the crystal's structure and ground state.", "A real form can lie above another if it is made at high pressure or temperature. DFT can also misrank two forms, as r²SCAN puts rutile above anatase, and hcp Co above bcc.", "In a wide-gap oxide of Ti, V, Nb, Ta, Mo or W, the gap in r²SCAN is typically 0 to 15% below the measured edge of absorption, by our tests."], "caution": "Some of these results are doubtful; see the notes after them.", "structure": {"cell": {"a": 7.513, "b": 7.168, "c": 14.758, "beta": 116.23}, "sites": [["Ba", "4e", -0.0002, 0.1539, 0.1574], ["Ba", "4e", 0.4969, 0.5633, 0.8536], ["W", "4e", 0.0112, 0.1563, 0.4186], ["W", "4e", 0.4269, 0.5546, 0.5838], ["O", "4e", 0.1237, 0.0736, 0.5746], ["O", "4e", 0.1437, 0.7515, 0.7056], ["O", "4e", 0.1606, 0.1358, 0.974], ["O", "4e", 0.1779, 0.0232, 0.3875], ["O", "4e", 0.2235, 0.7264, 0.5465], ["O", "4e", 0.3797, 0.0856, 0.1718], ["O", "4e", 0.374, 0.1885, 0.83], ["O", "4e", 0.4223, 0.635, 0.4464]], "relaxed_in": "r²SCAN", "starting_structure": "a calculated one from the Materials Project"}, "values": {"stable_charges": null, "transition_levels": null, "formation_energy_with_fermi_level_at_valence_band_top_eV": null, "formation_energy_with_fermi_level_in_mid_gap_eV": null}, "ground_state": {"method": "r²SCAN", "program": "our DFT code", "energy_above_hull_meV_per_atom": 35, "magnetic_order": "none"}, "notes_on_the_results": {"notes": ["The defect's levels aren't settled, since at a charge of +2 a run didn't finish or didn't settle.", "The study goes on without counting those runs of the defect, so none of the numbers below is settled. As the Fermi level rises through the gap, the defect's charge goes from +2 to +1, then 0, then −2. (+2/+1) lies 0.66 eV above the valence-band top and 4.48 eV below the conduction-band bottom. (+1/0) lies 1.24 eV above the valence-band top and 3.90 eV below the conduction-band bottom. (0/−2) lies 3.21 eV above the valence-band top and 1.92 eV below the conduction-band bottom. It takes more than one electron at once (negative U), and there the charge −1 lies 0.57 eV higher.", "At a charge of −2, it has 1 W at 1.84 Å and 2 Ba at 2.44 to 2.65 Å. At a charge of 0, it has 1 O at 1.48 Å. At a charge of +1, with one unpaired electron and 90% of the atoms' spin on two O, it has 1 O at 1.35 Å. At a charge of +2, with two unpaired electrons and 78% of the atoms' spin on two O, it has 1 O at 1.25 Å.", "Formation energy, not settled: 1.84 eV with the Fermi level in mid-gap (−0.06 eV at the valence-band top and −2.01 eV at the conduction-band bottom), under the conditions of growth that favour the defect most, with a chemical potential, counted from the element at 0 K, of −1.10 eV for O, in equilibrium with O₂ gas at 1000 K and 1 bar. Under the conditions that favour it least, it costs 2.32 eV more. Where the energy is below zero, the defect would form until it had moved the Fermi level.", "At a charge of +1 the defect can capture an electron from the conduction-band bottom, which frees 3.90 eV. Its luminescence isn't settled, since its levels aren't, so these numbers are only for information. The atoms then rearrange, by 27.3 amu^½ Å in mass-weighted distance, and give 2.36 eV to phonons, so the emission peaks at 1.54 eV. Of that relaxation, 0.33 eV is the correction for the cell's size, mostly for the ions' polarisation beyond it. The motion and its forces are only those within the cell. An atom moves by 1.5 Å or more, so that distance is too long if a like site lies nearer. By the forces that set off that motion, the phonons' mean energy is 49 meV, and so the Huang–Rhys factor is 48. That makes the band 0.80 eV wide at half its height in the cold, and 0.93 eV at 300 K. The two states' parabolas cross 0.25 eV up, which is the classical barrier to capture without light. Any error in HSE06's gap passes into these energies.", "At a charge of +2 at least one starting structure didn't settle, or rearranged the whole cell, and is left out.", "The remaining notes are on the crystal's structure and ground state.", "The crystal lies 35 meV per atom above another structure of this formula, one from the Materials Project in space group I4_1/a."]}, "run_times": {"this_property": ["Our DFT code, r²SCAN single point (48 atoms, 18 k-points): 12 s on 16 vCPUs (AMD EPYC).", "Our DFT code, HSE06 single point with band energies (48 atoms, 8 k-points, bands at 1 k-point): 2.3 min on 32 vCPUs (AMD EPYC).", "Our DFT code, r²SCAN single point with band energies (48 atoms, 32 k-points, bands at 4 k-points): 16 s on 16 vCPUs (AMD EPYC).", "Our DFT code, r²SCAN DFPT Γ-point phonons, permittivity and Born charges with their ground state (48 atoms, 18 k-points, further k-points of its own for the field's response): 4.6 min on 16 vCPUs (AMD EPYC).", "pydefect, finite-size charge corrections, 18 runs: 2 to 4 s each on 4 vCPUs, summing to 52 s.", "Its runs, timed or not, include those on the perfect crystal, and any on an element, but not those behind its hull of competing phases."]}}